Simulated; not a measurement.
{"material": "amorphous Ti₈₆Ta₁₄ oxide", "family": "amorphous high-κ oxides", "design": {"base": "Ti", "second": "Ta", "second_percent": 14, "third": null, "third_percent": 0, "fourth": null, "fourth_percent": 0, "nitrogen": 0}, "nominal_atomic_percent": {"O": 67.43, "Ta": 4.56, "Ti": 28.01}, "method": "One cell of this glass, which learned potentials quenched from the melt and DFT then relaxed. One cell's values scatter about the glass's. Springs kept the hot anions from pairing. So fast a quench leaves more disorder than a real glass has, and the composition may really crystallise or unmix. VASP then calculated the cells in r²SCAN+rVV10 at one k-point, without spin. A cell counts as relaxed if no force is over 0.15 eV/Å. A learned potential proposes how the ions follow a strain or a field, and directions in which it slides are pinned. That can leave one cell's modulus a fifth too high. The moduli are Voigt's averages, an upper bound. Neighbours are counted within 1.32 times the cation's usual distance to its three nearest anions, and their means are over the cations. The mean bond length averages each kind of bond's median. The formation energy is from the elements' crystals and molecules, whose runs had their own cutoff and k-meshes, with no correction. The electrons' responses are plain r²SCAN's. The spectrum is of independent electrons on a finer mesh, with the empty bands raised by HSE06's shift. Tauc's line is fitted where α is 30,000 to 200,000 per cm, and no gap is given where it ends well below the cells' lowest transitions. The index is at 633 nm, from ε∞ in a finite field, with that spectrum's dispersion.", "check_against_measurements": {"summary": "Against measurements on dense films and bulk glasses of oxides and oxynitrides, this method's mean error, and its root-mean-square error in a change, were: density 1% low and 5% (45 cases); Young's modulus 18% low and 21% (29 cases); index 1% high and 3% (34 cases); dielectric constant κ 3% low and 37% (76 cases); Tauc gap 13% low and 23% (31 cases, and 1 with no value). Over amorphous materials of all sorts, they were 1% high and 2% for 50 bond lengths, and 1% high and 13% for 53 coordination numbers. No formation energy or thermal conductivity was compared.", "properties": {"density": {"bar": "met", "least_change_taken_as_resolved": "12%"}, "Young's modulus": {"bar": "missed, with an error in a change of 21% (23% among films), against a bar of 11% and 64% for predicting no change", "least_change_taken_as_resolved": "26%"}, "refractive index": {"bar": "missed, with an error in a change of 4.1% among films, against a bar of 3.5% and 19% for predicting no change", "least_change_taken_as_resolved": "7%"}, "dielectric constant κ": {"bar": "missed, with an error in a change of 37% (45% among films), against a bar of 15% and 90% for predicting no change", "least_change_taken_as_resolved": "57%"}, "Tauc gap": {"bar": "missed, with an error in a change of 23%, against a bar of 9% and 39% for predicting no change", "least_change_taken_as_resolved": "26%"}, "mean bond length": {"bar": "missed, with an error in a change of 2.7% among films, against a bar of 2% and 22% for predicting no change", "least_change_taken_as_resolved": "4%"}, "mean coordination number": {"bar": "missed, with an error in a change of 13% (15% among films), against a bar of 10% and 69% for predicting no change", "least_change_taken_as_resolved": "17%"}}}, "atoms_in_the_cell": {"O": 66, "Ta": 4, "Ti": 28}, "density_g_per_cm3": 4.568, "youngs_modulus_gpa": 114.079, "mean_coordination": 5.656, "mean_bond_length_angstrom": 1.944, "formation_energy_ev_per_atom": -3.234, "static_dielectric_constant": 27.96, "refractive_index": 2.389, "tauc_gap_ev": 4.085, "bulk_modulus_gpa": 78.425, "shear_modulus_gpa": 45.357, "electronic_dielectric_constant": 5.371, "hse06_gap_between_levels_at_gamma_ev": 4.228, "failures": [], "structure_from_the_learned_potential": {"cubic_cell_side_angstrom": 10.43, "positions_angstrom": {"O": [[8.877, 6.973, 4.935], [5.36, 3.06, 4.686], [7.347, 8.005, 1.687], [2.54, 5.619, 10.02], [0.247, 9.002, 7.381], [2.963, 10.023, 7.952], [9.835, 4.127, 2.676], [7.921, 3.702, 10.209], [0.148, 6.035, 7.342], [6.71, 6.247, 6.467], [9.923, 1.629, 3.526], [10.334, 5.055, 5.171], [3.838, 2.088, 6.647], [3.689, 4.4, 2.983], [10.11, 6.916, 2.167], [4.61, 0.517, 4.208], [5.441, 10.335, 6.914], [7.667, 5.706, 2.867], [6.817, 0.778, 1.077], [1.151, 7.636, 9.967], [1.863, 9.758, 3.463], [2.225, 4.049, 5.183], [6.302, 3.809, 1.818], [8.143, 9.381, 6.665], [5.833, 2.724, 9.639], [7.104, 1.633, 5.868], [4.118, 3.949, 0.367], [3.818, 8.082, 9.608], [0.211, 4.488, 9.809], [2.76, 2.247, 9.245], [10.087, 9.375, 4.598], [2.615, 4.904, 7.709], [8.108, 4.108, 4.993], [9.553, 9.796, 1.623], [1.62, 6.938, 4.57], [3.39, 8.672, 5.362], [3.934, 1.617, 1.619], [0.989, 2.021, 0.983], [9.698, 1.221, 6.109], [4.895, 7.636, 7.36], [1.691, 0.43, 5.99], [9.288, 8.99, 9.664], [8.576, 4.244, 7.63], [3.721, 9.265, 2.002], [8.51, 6.81, 7.987], [6.509, 7.997, 4.406], [6.543, 8.549, 9.015], [2.004, 1.806, 3.513], [2.262, 7.299, 7.319], [0.235, 0.785, 8.824], [7.76, 10.145, 3.697], [1.705, 10.012, 0.441], [9.509, 6.537, 10.307], [1.149, 2.924, 7.532], [4.783, 0.331, 9.75], [2.358, 7.05, 1.737], [7.186, 5.937, 9.846], [5.207, 6.102, 1.282], [1.598, 4.583, 1.667], [9.051, 1.617, 0.688], [5.093, 5.562, 8.834], [7.983, 0.925, 8.592], [7.568, 2.275, 3.342], [3.776, 5.866, 5.767], [4.408, 7.261, 3.514], [5.693, 5.462, 4.242]], "Ta": [[8.295, 8.809, 4.94], [4.981, 9.435, 8.464], [6.026, 4.52, 0.106], [1.608, 5.669, 6.012]], "Ti": [[5.289, 1.317, 5.685], [6.203, 6.935, 2.733], [10.191, 7.746, 8.652], [7.51, 1.768, 10.092], [0.148, 0.51, 0.192], [3.407, 5.297, 1.491], [8.837, 4.982, 9.26], [4.228, 1.994, 10.356], [8.992, 8.153, 1.006], [0.785, 6.057, 0.619], [2.724, 8.565, 0.603], [9.342, 0.198, 7.589], [9.463, 5.673, 3.453], [2.341, 1.511, 7.418], [5.234, 7.028, 5.494], [8.875, 5.587, 6.396], [0.66, 0.451, 4.411], [3.482, 6.416, 8.552], [2.798, 8.067, 3.677], [2.134, 9.053, 6.69], [8.504, 2.267, 4.998], [6.556, 6.854, 8.262], [6.727, 4.007, 3.59], [1.749, 3.854, 8.947], [0.883, 2.933, 2.464], [3.363, 0.515, 2.921], [3.99, 4.294, 4.733], [8.163, 0.791, 2.274]]}}, "structure_relaxed_by_dft": {"cubic_cell_side_angstrom": 10.429, "positions_angstrom": {"O": [[8.869, 6.977, 4.926], [5.358, 3.083, 4.732], [7.367, 7.998, 1.692], [2.544, 5.628, 10.026], [0.243, 8.995, 7.358], [2.963, 9.979, 7.929], [9.838, 4.124, 2.704], [7.93, 3.699, 10.219], [0.145, 6.011, 7.368], [6.707, 6.287, 6.457], [9.908, 1.626, 3.513], [10.322, 5.054, 5.19], [3.82, 2.059, 6.678], [3.691, 4.384, 2.976], [10.105, 6.913, 2.159], [4.602, 0.527, 4.235], [5.45, 10.329, 6.913], [7.665, 5.697, 2.868], [6.807, 0.816, 1.084], [1.158, 7.639, 9.98], [1.88, 9.74, 3.5], [2.216, 4.039, 5.19], [6.293, 3.801, 1.82], [8.146, 9.389, 6.654], [5.833, 2.726, 9.629], [7.116, 1.643, 5.87], [4.112, 3.943, 0.357], [3.818, 8.079, 9.621], [0.221, 4.488, 9.813], [2.755, 2.229, 9.252], [10.084, 9.38, 4.587], [2.624, 4.901, 7.716], [8.084, 4.135, 5.013], [9.559, 9.8, 1.621], [1.592, 6.958, 4.603], [3.446, 8.612, 5.365], [3.935, 1.615, 1.63], [0.986, 2.018, 0.968], [9.715, 1.243, 6.097], [4.861, 7.62, 7.376], [1.698, 0.414, 5.989], [9.328, 9.012, 9.65], [8.562, 4.248, 7.635], [3.72, 9.265, 2.011], [8.519, 6.822, 7.985], [6.504, 8.0, 4.391], [6.55, 8.538, 9.01], [1.986, 1.787, 3.505], [2.239, 7.295, 7.333], [0.281, 0.771, 8.788], [7.75, 10.149, 3.679], [1.703, 10.02, 0.443], [9.522, 6.546, 10.292], [1.15, 2.934, 7.546], [4.774, 0.328, 9.748], [2.36, 7.052, 1.743], [7.208, 5.931, 9.848], [5.209, 6.092, 1.277], [1.593, 4.584, 1.662], [9.054, 1.608, 0.677], [5.108, 5.559, 8.84], [8.0, 0.931, 8.582], [7.564, 2.291, 3.361], [3.754, 5.878, 5.758], [4.4, 7.252, 3.493], [5.685, 5.478, 4.233]], "Ta": [[8.29, 8.816, 4.925], [4.977, 9.424, 8.464], [6.038, 4.519, 0.106], [1.6, 5.661, 6.032]], "Ti": [[5.287, 1.33, 5.703], [6.199, 6.938, 2.728], [10.213, 7.738, 8.63], [7.514, 1.772, 10.083], [0.145, 0.494, 0.163], [3.406, 5.287, 1.479], [8.848, 4.985, 9.261], [4.23, 1.992, 10.359], [9.005, 8.166, 1.0], [0.788, 6.063, 0.615], [2.726, 8.566, 0.6], [9.348, 0.201, 7.572], [9.458, 5.68, 3.454], [2.314, 1.493, 7.435], [5.195, 7.052, 5.472], [8.848, 5.594, 6.396], [0.653, 0.462, 4.415], [3.492, 6.41, 8.534], [2.783, 8.048, 3.669], [2.135, 9.035, 6.654], [8.51, 2.294, 5.01], [6.554, 6.846, 8.255], [6.719, 4.021, 3.592], [1.763, 3.846, 8.97], [0.882, 2.926, 2.454], [3.373, 0.506, 2.925], [3.977, 4.299, 4.724], [8.168, 0.821, 2.279]]}}, "run_times": ["melt and quench on the learned potential PET-MAD-S 1.6 (with VASP's single points, to correct its pressure), 6 runs (98 to 102 atoms): 5,553 to 7,510 s each on 4 vCPUs (AMD EPYC).", "r²SCAN+rVV10 relaxation in VASP, 6 runs (98 to 102 atoms): 396 to 2,105 s each on 16 vCPUs (AMD EPYC, Intel Xeon).", "r²SCAN response to a field in VASP, 4 runs (98 to 102 atoms): 1,494 to 2,271 s each on 16 vCPUs (AMD EPYC).", "r²SCAN+rVV10 force constants in VASP, 4 runs (98 to 102 atoms): 1,057 to 3,202 s each on 16 vCPUs (AMD EPYC, Intel Xeon).", "r²SCAN+rVV10 elastic constants in VASP, 6 runs (98 to 102 atoms): 1,359 to 3,155 s each on 16 vCPUs (AMD EPYC, Intel Xeon).", "HSE06 levels in VASP, 4 runs (98 to 102 atoms): 183 to 403 s each on 16 vCPUs (AMD EPYC, Intel Xeon).", "r²SCAN optical spectrum in VASP, 4 runs (98 to 102 atoms): 613 to 1,043 s each on 16 vCPUs (AMD EPYC, Intel Xeon)."]}